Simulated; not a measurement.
{"formula": "Rb2(OH)Br", "space_group": "P2_1/m", "property": "effective masses", "method": {"name": "r²SCAN+rVV10 without spin–orbit coupling or phonons, as the bare bands' conductivity masses, averaged over each edge's carriers at 300 K", "program": "The DFT code and BoltzTraP2 26.3.1", "known_error": "We have no test on bands as narrow as its holes', whose masses depend strongly on the functional, and whose real carriers often hop as small polarons, while in our tests the electrons' masses of 12 semiconductors were 8% off HSE06's."}, "notes": ["A carrier's mass is the harmonic mean over directions.", "The distance to the next band is the least at one k-point, among the states within 0.1 eV of the edge.", "Values are capped at 50 mₑ. A heavier mass is only rough, and the interpolation's noise can make it far too light.", "Coordinates of k are in the reciprocal axes of the conventional cell.", "The remaining notes are on the crystal's structure and ground state.", "The gap in r²SCAN+rVV10 is typically 20 to 30% too narrow, by our tests."], "values": {"electron_mass_mₑ": 0.41, "electron_masses_by_direction_mₑ": {"at 9° from the normal to the bc plane": 0.39, "across that direction": 0.41}, "electron_density_of_states_mass_mₑ": 0.4, "effective_density_of_conduction_states_at_300_K_per_cm3": 6.3e+18, "conduction_bottom_at": "Γ", "distance_to_the_next_conduction_band_eV": 1.49, "hole_mass_mₑ": 15, "hole_masses_by_direction_mₑ": {"along b": 6.0, "along c": 42, "normal to the bc plane": "over 50"}, "hole_density_of_states_mass_mₑ": 29, "effective_density_of_valence_states_at_300_K_per_cm3": 3.8e+21, "valence_top_at": "zone-boundary point k = (0.5, 0, 0)", "distance_to_the_next_valence_band_eV": 0.0}, "structure": {"cell": {"a": 6.848, "b": 4.43, "c": 8.845, "beta": 108.38}, "sites": [["Rb", "2e", 0.207, 0.25, 0.3831], ["Rb", "2e", 0.2175, 0.25, 0.9643], ["O", "2e", 0.808, 0.25, 0.8291], ["H", "2e", 0.6595, 0.25, 0.7886], ["Br", "2e", 0.6764, 0.25, 0.3016]], "relaxed_in": "r²SCAN+rVV10", "starting_structure": "a calculated one from the Materials Project"}, "ground_state": {"method": "r²SCAN+rVV10", "program": "dft", "energy_above_hull_meV_per_atom": 9, "magnetic_order": "none"}, "notes_on_the_results": {"notes": ["Holes, whose edge lies at the zone-boundary point k = (0.5, 0, 0): 6.04 mₑ along b, 42.0 along c and 130 normal to the bc plane, with a harmonic mean of 15.2. Their density-of-states mass, with all bands and valleys, is 28.6 mₑ. At the edge's own wavevector, the next band lies 0.12 eV lower. Among the states within 0.1 eV of the edge, that vertical distance falls to zero."]}, "run_times": {"this_property": ["r²SCAN+rVV10 single point with band energies, 5 runs (10 atoms, 36 k-points): from 7 s (bands at 63 k-points) to 10 s (bands at 320 k-points) on 16 vCPUs (AMD EPYC), summing to 41 s.", "r²SCAN+rVV10 single point with band energies (10 atoms, 36 k-points, bands at 48 k-points): 10 s on 4 vCPUs (AMD EPYC).", "BoltzTraP2, band interpolation and Boltzmann transport (10 atoms, 5 bands, 532 irreducible k-points): 27 s on 4 vCPUs (AMD EPYC).", "Together these used 13 vCPU-minutes."]}}